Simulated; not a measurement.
{"title": "Selective deposition: binding and first reactions of Ir(acac)₃ [tris(acetylacetonato)iridium] on amorphous Si₃N₄ with 4.3 NH₂ and 4.3 NH per nm²", "notation": "A star marks what is bound to the surface. acac is acetylacetonato.", "series": [{"series": "Selective deposition: Ir(acac)₃ [tris(acetylacetonato)iridium] on each surface", "what_changes": "the surface"}, {"series": "Selective deposition: each precursor on amorphous Si₃N₄ with 4.3 NH₂ and 4.3 NH per nm²", "what_changes": "the precursor"}], "method": {"slab": "The slab was cut from a glass that learned NEP potentials quenched from the melt, and that r²SCAN+rVV10 relaxed to zero stress. Its lower part is held, and the cut bonds there are capped with H. The learned PET-MAD-S 1.6 annealed both the glass and the slab's top, and r²SCAN+rVV10 then chose among several forms. The cell holds 2 copies of that patch, and the counts and areas in its description are for one. For this record DFT relaxed all but the 78 held atoms of the slab's 210 (Si₆₂N₉₂H₅₆), in a periodic cell of 14.85 by 15.68 Å at 91° (2.33 nm²) that is 32.5 Å high.", "dft": "Plane-wave PAW DFT, with a cutoff of 570 eV (around which the plane waves fade out), the Γ point alone, Gaussian smearing of 0.01 eV and a dipole correction. Each gas is one molecule in a box, at the same cutoff. Structures were converged on r²SCAN+rVV10's own forces, to 0.03 eV/Å unless a doubt says otherwise, by our optimiser, in which a learned potential only chooses the next point. Each energy is then a single point with a search for lower electronic states, magnetic ones included. The values in HSE06-D3(BJ), optB88-vdW, rev-vdW-DF2 and ωB97M-V are such single points on r²SCAN+rVV10's structures, and not those methods' own minima or saddles.", "search_for_poses": "Poses of the whole molecule were proposed by the learned potential PET-MAD-S 1.6.0 and another learned potential, from 240 starts and by brief heating. DFT relaxed 7 of the lowest. The bound state is the lowest that stayed whole, of those and of the reactions' own starts, and a lower one may exist.", "search_for_reactions": "The sorts of reaction were chosen by rule, from the molecule's groups and the face's sites. Each was searched with the potential PET-MAD (PET-MAD-S 1.6, learned from r²SCAN without spin), with D3(BJ) added, from many docked starts at a few sites of each kind and from the lowest poses, by climbing from half-made bonds and by driving them. A second search with a learned potential proposed further paths. DFT followed the likeliest paths of the likeliest sorts, going by their tops and by how firmly their products are held. A product is its own path's, and a lower one may lie at another site. A saddle has a negative curvature in DFT, and was followed down on both sides. No barrier was searched for between the gas, the bound state and a path's own start. A lower path, or another reaction altogether, may exist.", "warnings": "The optimiser's points go through the program's interface for dynamics, which can warn of a trajectory's energy whenever the search jumps to an unrelated structure. A real change of electronic state at a given structure shows against its single point, and is then listed as a doubt.", "states": "All of these are r²SCAN+rVV10's, unless a key names another method. An atom's number is its place in the cell, and a bonded neighbour is any atom within about 1.3 times the sum of the covalent radii, which at a saddle can be a mere contact. Energies count from the surface before the step, with any arriving gas far away. An imaginary wavenumber is from DFT's curvature along a direction that the optimiser's model gave, so its size is a lower limit. A slab's gap and edges are those of the whole thin slab at its k-points, surface states and underside included, so they aren't the material's own. Where a molecule has no bound empty level, its LUMO is a state of its box. The dipole is the whole cell's, and is positive where its positive end is on top. Lists of vibrations hold the other atoms still, and so can give a smaller imaginary one. Positions are those of the molecule and the atoms that hold it, with the vacuum along +z."}, "known_errors": ["This method's transition states missed our check against measurements: r²SCAN+rVV10 put 18 of 19, mostly of small molecules on silicon and metals, lower against the gas than experiments do, and was off by 0.38 eV on average (76% of their mean size, or 3.7 decades in a rate at 250 °C), and rev-vdW-DF2 by 0.30 eV (59%). A second check judged r²SCAN+rVV10's mean errors by pass marks that we fixed beforehand. Its measurements are mostly of small molecules, and its desorptions mostly of weakly bound ones, near 200 K. The 55 free-energy barriers to desorption from metals were 22% off, mostly too high, which passes, but is no better than guessing one value for all (rev-vdW-DF2 was 30% off, mostly too low, and misses). Without Au and Ag r²SCAN+rVV10's error is 32%, which would miss. The 31 on bare oxides and graphite were 18% off, which passes (rev-vdW-DF2 was 29% off, and misses). The 20 prefactors of desorption were 1.5 decades off, mostly too high, which only just passes, but is no better than guessing one value for all. The 16 free-energy barriers to a first reaction on metals were 26% off, mostly too low, which misses (rev-vdW-DF2 was 26% off, mostly too low, and misses). The 14 free-energy barriers to a layer's decomposition on metals were 51% off, mostly too high, which misses, and is no better than guessing one value for all (rev-vdW-DF2 was 50% off, and misses). The worst was four times too high, in a perfect layer that left its fragments no free site, and 3 more layers gave no value. The 10 chances that a precursor reacts at a collision were 4.2 decades off, too high in 8, which misses, and is no better than guessing one value for all (rev-vdW-DF2 was 4.0 decades off, too high in 8, and misses). About half of those references are our estimates from the dose that saturates a face, whereas the calculation is for its best site. The 12 chances that H₂ or CH₄ reacts at a collision with a metal were 1.6 decades off, too high in 12, which passes (rev-vdW-DF2 was 1.0 decades off, too high in 10, and passes). The 43 full layers' densities were 27% off, which misses. On metals the outcome was right for 42 of 43 molecules that react on heating, and 18 of 27 that leave whole, which misses. Another 5 of its slowest cases hadn't ended. No rate was checked for a precursor of Mo, Ru or Hf, on a native oxide, or for any precursor on a layer.", "In r²SCAN+rVV10, 39 bound states moved by 0.02 eV on average (1% of the binding), and by 0.2 eV at most. The tops of 34 fastest reactions moved by 0.11 eV (11% of the barrier): four were lower by 0.1 to 0.5 eV, and three were higher, the worst by 0.8 and 1.2 eV. Once a slower reaction's top fell by 0.5 eV, which made it the fastest. Both searches share their potentials and their rules for sites, so they can miss the same path.", "Outside the rates, energies are electronic ones, extrapolated to no smearing, with no zero-point, thermal or entropy terms and no spin–orbit coupling. They hold for this slab and coverage, and the slab's size wasn't varied for this case.", "The face is one ideal slab, without steps, defects or impurities other than any that its description names, and it carries one such molecule in each cell.", "These are calculated steps on ideal slabs, and no forecast of whether or where a film grows, even where the methods agree. A rule that we built on such steps called 22 of 50 published cases of selective deposition rightly (44%), where always saying “no selectivity” gets 25.", "The Si₃N₄ slab isn't in its lowest form. The values here count from the slab as it was prepared, unless they say otherwise."], "doubts": ["This is one patch of 1.2 nm² of one glass, whose sites differ from each other and from other patches'. Its top has tetrahedra that share an edge, which may be unusually reactive."], "binding": {"value": {"quantity": "adsorption energy, which is negative where it binds. With its sign turned it's the barrier to desorption, if none lies in the way of adsorption", "eV": {"r²SCAN+rVV10": -1.07, "HSE06-D3(BJ)": -1.24, "optB88-vdW": -1.22, "rev-vdW-DF2": -0.89, "ωB97M-V": -1.18}, "agreement": "The slab's 5 methods with dispersion agree on the sign, and span 0.35 eV, or 33% of r²SCAN+rVV10's value."}, "relaxed_poses_above_the_lowest_in_r²SCAN+rVV10_eV": "0.00, 0.02, 0.02, 0.03, 0.05, 0.06, 0.09. These are the relaxations' own energies, before any search for a lower magnetic state.", "held_by": "2 hydrogen bonds between its O and the face's H", "shortest_distances_Å": {"its O to the face's H": 2.24}, "states": {"the surface alone": {"bonded_neighbours_Å": {"H197": "N193 1.01", "N199": "H203 1.01, H201 1.01, Si127 1.74"}, "bader_charges_e": {"H197": 0.38, "N199": -1.54}, "gap_eV": {"r²SCAN+rVV10": 3.77, "HSE06-D3(BJ)": 4.4}, "band_edges_from_the_vacuum_eV": {"r²SCAN+rVV10": {"highest_filled": -4.53, "lowest_empty": -0.76}, "HSE06-D3(BJ)": {"highest_filled": -5.15, "lowest_empty": -0.75}}, "dipole_e_Å": 0.96}, "the free molecule": {"bonded_neighbours_Å": {"Ir211": "O218 2.00, O232 2.00, O214 2.00, O246 2.00, O228 2.00, O242 2.01", "O232": "C230 1.28, Ir211 2.00", "H238": "C231 1.09"}, "bader_charges_e": {"Ir211": 1.67, "O232": -1.14, "H238": 0.0}, "homo_lumo_gap_eV": {"r²SCAN+rVV10": 2.83, "HSE06-D3(BJ)": 3.87}}, "the bound molecule": {"bonded_neighbours_Å": {"H197": "N193 1.01", "N199": "H201 1.01, H203 1.01, Si127 1.71", "Ir211": "O218 2.00, O228 2.00, O246 2.00, O232 2.00, O214 2.00, O242 2.01", "O232": "C230 1.28, Ir211 2.00", "H238": "C231 1.09"}, "bader_charges_e": {"H197": 0.42, "N199": -1.59, "Ir211": 1.66, "O232": -1.15, "H238": 0.05, "sum over the atoms from the gas": -0.04}, "gap_eV": {"r²SCAN+rVV10": 2.76, "HSE06-D3(BJ)": 3.73}, "dipole_e_Å": 0.86}}, "vibrations": {"method": "r²SCAN+rVV10, harmonic, with imaginary wavenumbers written as negative", "moving_atoms": "C15H21IrO6", "zero_point_energy_less_the_reactants_eV": 0.04, "wavenumbers_per_cm": [3190, 3189, 3188, 3159, 3140, 3140, 3139, 3131, 3130, 3107, 3099, 3098, 3094, 3094, 3070, 3034, 3034, 3029, 3028, 3012, 3003, 1580, 1571, 1570, 1556, 1554, 1552, 1501, 1499, 1491, 1469, 1468, 1468, 1465, 1465, 1462, 1458, 1457, 1454, 1445, 1442, 1434, 1385, 1384, 1383, 1382, 1381, 1380, 1296, 1292, 1290, 1227, 1226, 1224, 1058, 1052, 1048, 1047, 1047, 1045, 1045, 1043, 1040, 1033, 1031, 1025, 971, 969, 966, 949, 948, 948, 827, 794, 794, 720, 711, 708, 679, 675, 671, 666, 662, 658, 561, 557, 556, 489, 480, 478, 452, 446, 445, 346, 328, 324, 308, 290, 286, 276, 268, 267, 232, 232, 219, 208, 203, 199, 186, 183, 179, 150, 132, 89, 87, 82, 75, 69, 61, 60, 56, 54, 48, 39, 36, 34, 24, 19, 14]}, "positions_Å": "Si127 14.76 10.93 12.55; N193 12.15 4.19 14.01; H197 12.79 4.50 14.73; N199 14.17 10.36 14.05; H201 13.19 10.25 14.24; H203 14.66 10.70 14.86; Ir211 14.93 4.97 17.83; C212 12.04 1.85 17.65; C213 12.69 3.15 18.03; O214 13.87 3.30 17.54; C215 12.01 4.07 18.83; C216 12.46 5.31 19.29; C217 11.57 6.14 20.17; O218 13.59 5.85 19.04; H219 12.64 1.02 18.01; H220 11.03 1.77 18.06; H221 12.01 1.78 16.56; H222 11.02 3.78 19.15; H223 11.38 7.10 19.69; H224 12.09 6.35 21.11; H225 10.63 5.65 20.38; C226 17.09 8.62 17.60; C227 16.07 7.56 17.31; O228 16.12 6.55 18.10; C229 15.17 7.74 16.26; C230 14.17 6.87 15.80; C231 13.28 7.32 14.69; O232 13.93 5.69 16.25; H233 17.11 9.38 16.83; H234 16.88 9.08 18.56; H235 18.08 8.16 17.67; H236 15.26 8.66 15.71; H237 12.94 6.48 14.09; H238 13.78 8.06 14.07; H239 12.38 7.79 15.11; C240 18.25 3.22 15.84; C241 17.32 3.62 16.94; O242 16.28 4.25 16.53; C243 17.62 3.29 18.26; C244 16.88 3.56 19.42; C245 17.37 3.07 20.75; O246 15.78 4.21 19.47; H247 18.45 4.09 15.21; H248 17.75 2.48 15.21; H249 19.18 2.81 16.22; H250 18.54 2.74 18.41; H251 17.50 3.93 21.42; H252 16.61 2.43 21.20; H253 18.30 2.53 20.67"}, "reactions": [{"sort": "exchange of its acac with the face's N–H", "equation": "N–H* + Ir(acac)₃ → N–Ir(acac)₂* + Hacac", "reacting_bonds": {"where_the_path's_search_began": "at an NH₂ bonded to one Si, with that group's own hydrogen", "bonds_to_form": ["H207–O214", "Ir211–N205"], "bonds_to_break": ["N205–H207"], "bonds_free_to_break_or_stay": ["Ir211–O214", "Ir211–O218"]}, "outcome": "Two saddles were found on the path.", "values": [{"quantity": "barrier, from the bound molecule to the highest saddle", "eV": {"r²SCAN+rVV10": 1.77, "HSE06-D3(BJ)": 1.84, "optB88-vdW": 1.69, "rev-vdW-DF2": 1.71, "ωB97M-V": 1.75}, "agreement": "The slab's 5 methods with dispersion span 0.15 eV, or 8% of r²SCAN+rVV10's value."}, {"quantity": "energy of the highest saddle, from the reactants apart", "eV": {"r²SCAN+rVV10": 0.69, "HSE06-D3(BJ)": 0.6, "optB88-vdW": 0.46, "rev-vdW-DF2": 0.82, "ωB97M-V": 0.57}, "agreement": "The slab's 5 methods with dispersion agree on the sign, and span 0.36 eV, or 52% of r²SCAN+rVV10's value."}, {"quantity": "reaction energy with all the products on the surface, from the reactants apart", "eV": {"r²SCAN+rVV10": -0.24, "HSE06-D3(BJ)": -0.38, "optB88-vdW": -0.47, "rev-vdW-DF2": -0.11, "ωB97M-V": -0.36}, "agreement": "The slab's 5 methods with dispersion agree on the sign, and span 0.36 eV, or 150% of r²SCAN+rVV10's value."}, {"quantity": "reaction energy with the by-product in the gas, from the reactants apart", "eV": {"r²SCAN+rVV10": 1.17, "HSE06-D3(BJ)": 0.95, "optB88-vdW": 0.9, "rev-vdW-DF2": 1.07, "ωB97M-V": 1.13}, "agreement": "The slab's 5 methods with dispersion agree on the sign, and span 0.27 eV, or 23% of r²SCAN+rVV10's value."}, {"quantity": "desorption energy of the by-product, which includes the surface's relaxation afterwards, with no barrier searched for", "eV": {"r²SCAN+rVV10": 1.41, "HSE06-D3(BJ)": 1.34, "optB88-vdW": 1.36, "rev-vdW-DF2": 1.18, "ωB97M-V": 1.5}, "agreement": "The slab's 5 methods with dispersion agree on the sign, and span 0.32 eV, or 23% of r²SCAN+rVV10's value."}], "states": [{"state": "the path's start", "is": "a minimum", "energy_eV": -0.97, "lengths_Å": {"H207–O214": 3.22, "Ir211–N205": 4.45, "N205–H207": 1.02, "Ir211–O214": 2.0, "Ir211–O218": 2.0}, "bonded_neighbours_Å": {"N205": "H207 1.02, H210 1.02, Si141 1.73", "H207": "N205 1.02", "Ir211": "O228 2.00, O214 2.00, O232 2.00, O218 2.00, O246 2.01, O242 2.01", "O214": "C213 1.28, Ir211 2.00", "O218": "C216 1.28, Ir211 2.00"}, "bader_charges_e": {"N205": -1.56, "H207": 0.38, "Ir211": 1.66, "O214": -1.14, "O218": -1.14, "sum over the atoms from the gas": -0.03}, "gap_eV": {"r²SCAN+rVV10": 2.71, "HSE06-D3(BJ)": 3.71}, "dipole_e_Å": 0.94}, {"state": "saddle 1", "is": "a saddle", "energy_eV": 0.69, "lengths_Å": {"H207–O214": 3.17, "Ir211–N205": 2.8, "N205–H207": 1.01, "Ir211–O214": 2.62, "Ir211–O218": 2.04}, "angles_deg": {"N205–H207–O214": 51, "Ir211–O214–H207": 61, "H207–N205–Ir211": 89, "O214–Ir211–N205": 58, "O218–Ir211–N205": 119}, "imaginary_wavenumber_per_cm": 74, "bonded_neighbours_Å": {"N205": "H207 1.01, H210 1.01, Si141 1.71", "H207": "N205 1.01", "Ir211": "O228 1.96, O232 2.00, O242 2.00, O246 2.01, O218 2.04", "O214": "C213 1.26", "O218": "C216 1.28, Ir211 2.04"}, "bader_charges_e": {"N205": -1.6, "H207": 0.41, "Ir211": 1.61, "O214": -1.22, "O218": -1.16}, "gap_eV": {"r²SCAN+rVV10": 2.41, "HSE06-D3(BJ)": 3.45}, "dipole_e_Å": 0.98}, {"state": "intermediate 1", "is": "a minimum", "energy_eV": -1.05, "lengths_Å": {"H207–O214": 3.33, "Ir211–N205": 2.09, "N205–H207": 1.02, "Ir211–O214": 4.1, "Ir211–O218": 2.04}, "bonded_neighbours_Å": {"N205": "H207 1.02, H210 1.03, Si141 1.78, Ir211 2.09", "H207": "N205 1.02", "Ir211": "O246 2.00, O232 2.01, O242 2.01, O228 2.02, O218 2.04, N205 2.09", "O214": "C213 1.25", "O218": "C216 1.29, Ir211 2.04"}, "bader_charges_e": {"N205": -1.46, "H207": 0.41, "Ir211": 1.58, "O214": -1.24, "O218": -1.17}, "gap_eV": {"r²SCAN+rVV10": 2.33, "HSE06-D3(BJ)": 3.32}, "dipole_e_Å": 1.03}, {"state": "saddle 2", "is": "a saddle", "energy_eV": 0.12, "lengths_Å": {"H207–O214": 1.02, "Ir211–N205": 2.07, "N205–H207": 1.82, "Ir211–O214": 3.87, "Ir211–O218": 2.04}, "angles_deg": {"N205–H207–O214": 149, "Ir211–O214–H207": 20, "H207–N205–Ir211": 98, "O214–Ir211–N205": 43, "O218–Ir211–N205": 77}, "imaginary_wavenumber_per_cm": 41, "bonded_neighbours_Å": {"N205": "H210 1.03, Si141 1.72, Ir211 2.07", "H207": "O214 1.02", "Ir211": "O242 1.97, O246 2.00, O232 2.02, O218 2.04, O228 2.06, N205 2.07", "O214": "H207 1.02, C213 1.31", "O218": "C216 1.26, Ir211 2.04"}, "bader_charges_e": {"N205": -1.57, "H207": 0.65, "Ir211": 1.58, "O214": -1.22, "O218": -1.17}, "gap_eV": {"r²SCAN+rVV10": 1.7, "HSE06-D3(BJ)": 2.67}, "dipole_e_Å": 1.48}, {"state": "the path's end", "is": "a minimum", "energy_eV": -0.24, "lengths_Å": {"H207–O214": 1.0, "Ir211–N205": 2.04, "N205–H207": 3.36, "Ir211–O214": 4.13, "Ir211–O218": 2.04}, "bonded_neighbours_Å": {"N205": "H210 1.02, Si141 1.70, Ir211 2.04", "H207": "O214 1.00", "Ir211": "O242 1.97, O246 2.00, O232 2.02, O218 2.04, O228 2.06, N205 2.04", "O214": "H207 1.00, C213 1.32", "O218": "C216 1.27, Ir211 2.04"}, "bader_charges_e": {"N205": -1.59, "H207": 0.65, "Ir211": 1.59, "O214": -1.19, "O218": -1.17}, "gap_eV": {"r²SCAN+rVV10": 1.34, "HSE06-D3(BJ)": 2.24}, "dipole_e_Å": 1.25}, {"state": "the surface after the step", "is": "a minimum", "lengths_Å": {"Ir211–N205": 1.92}, "bonded_neighbours_Å": {"N205": "H210 1.03, Si141 1.74, Ir211 1.92", "Ir211": "N205 1.92, O242 1.97, O246 2.00, O232 2.03, O228 2.08"}, "bader_charges_e": {"N205": -1.48, "Ir211": 1.41}, "gap_eV": {"r²SCAN+rVV10": 2.03, "HSE06-D3(BJ)": 3.21}, "band_edges_from_the_vacuum_eV": {"r²SCAN+rVV10": {"highest_filled": -4.38, "lowest_empty": -2.35}, "HSE06-D3(BJ)": {"highest_filled": -5.03, "lowest_empty": -1.82}}, "dipole_e_Å": 0.99}, {"state": "the leaving gas", "is": "a molecule of C₅H₈O₂", "lengths_Å": {"H207–O214": 1.03}, "bonded_neighbours_Å": {"H207": "O214 1.03", "O214": "H207 1.03, C213 1.31", "O218": "C216 1.25"}, "bader_charges_e": {"H207": 0.64, "O214": -1.2, "O218": -1.2}, "homo_lumo_gap_eV": {"r²SCAN+rVV10": 4.08, "HSE06-D3(BJ)": 4.95}}], "vibrations_at_its_top": {"method": "r²SCAN+rVV10, harmonic, with imaginary wavenumbers written as negative", "moving_atoms": "C15H23IrNO6", "zero_point_energy_less_the_reactants_eV": 0.01, "wavenumbers_per_cm": [3562, 3454, 3190, 3181, 3177, 3141, 3138, 3131, 3126, 3122, 3111, 3100, 3096, 3091, 3089, 3087, 3078, 3034, 3025, 3024, 3022, 3021, 3005, 1617, 1582, 1575, 1570, 1554, 1549, 1547, 1503, 1497, 1489, 1480, 1475, 1471, 1470, 1466, 1464, 1462, 1461, 1457, 1450, 1443, 1437, 1384, 1380, 1379, 1375, 1373, 1355, 1293, 1290, 1278, 1222, 1220, 1203, 1049, 1046, 1044, 1043, 1043, 1041, 1040, 1039, 1029, 1026, 1024, 1023, 966, 964, 956, 950, 949, 944, 925, 792, 783, 770, 743, 721, 708, 675, 671, 665, 663, 657, 654, 637, 568, 552, 550, 547, 485, 475, 451, 447, 440, 436, 403, 331, 325, 314, 299, 292, 281, 274, 267, 262, 248, 245, 226, 226, 220, 213, 201, 180, 178, 164, 153, 134, 119, 108, 102, 86, 83, 77, 67, 66, 63, 52, 46, 41, 35, 25, 18, 10, -120]}, "positions_Å": {"saddle 1": "Si141 14.70 1.90 13.27; N205 14.10 1.81 14.87; H207 13.52 2.59 15.16; H210 13.68 0.93 15.12; Ir211 14.98 1.55 17.52; C212 13.66 -2.71 16.10; C213 13.64 -1.46 16.93; O214 13.64 -0.35 16.33; C215 13.58 -1.59 18.33; C216 13.52 -0.51 19.20; C217 13.15 -0.72 20.64; O218 13.73 0.72 18.91; H219 14.30 -2.56 15.23; H220 14.00 -3.58 16.66; H221 12.65 -2.94 15.74; H222 13.47 -2.58 18.75; H223 13.99 -0.44 21.28; H224 12.88 -1.75 20.85; H225 12.32 -0.06 20.90; C226 16.41 3.54 20.94; C227 15.57 3.25 19.73; O228 15.93 2.19 19.12; C229 14.52 4.10 19.39; C230 13.64 3.98 18.30; C231 12.60 5.04 18.07; O232 13.64 3.05 17.44; H233 16.18 4.51 21.37; H234 16.23 2.76 21.69; H235 17.46 3.49 20.68; H236 14.37 4.96 20.03; H237 12.94 5.71 17.28; H238 12.41 5.64 18.96; H239 11.68 4.58 17.73; C240 18.30 3.49 15.73; C241 17.45 2.38 16.26; O242 16.25 2.73 16.52; C243 18.00 1.10 16.44; C244 17.38 0.00 17.04; C245 18.12 -1.30 17.13; O246 16.22 -0.02 17.57; H247 17.85 3.89 14.82; H248 19.32 3.16 15.51; H249 18.33 4.30 16.45; H250 19.01 0.96 16.09; H251 18.48 -1.44 18.16; H252 17.43 -2.12 16.93; H253 18.97 -1.34 16.45", "the surface after the step": "Si141 14.69 1.90 13.24; N205 14.22 1.74 14.90; H210 14.29 0.75 15.13; Ir211 15.02 2.71 16.36; C226 15.31 5.00 20.04; C227 15.10 4.68 18.59; O228 15.23 3.46 18.29; C229 14.76 5.72 17.70; C230 14.48 5.61 16.34; C231 14.01 6.83 15.59; O232 14.55 4.55 15.62; H233 15.16 6.05 20.26; H234 14.64 4.40 20.65; H235 16.33 4.72 20.32; H236 14.66 6.71 18.13; H237 14.40 6.83 14.57; H238 14.30 7.75 16.10; H239 12.92 6.81 15.52; C240 19.20 3.27 16.48; C241 17.86 2.60 16.61; O242 16.88 3.38 16.36; C243 17.79 1.25 16.98; C244 16.64 0.49 17.19; C245 16.77 -0.94 17.63; O246 15.43 0.89 17.06; H247 19.16 4.00 15.68; H248 19.99 2.55 16.28; H249 19.42 3.80 17.41; H250 18.74 0.75 17.12; H251 16.39 -1.04 18.65; H252 16.14 -1.57 16.99; H253 17.80 -1.29 17.60"}}], "rates": {"about": "Rates are by transition-state theory, from each named method's energies on r²SCAN+rVV10's structures, with a value for each temperature. The spread is the range of the methods' logarithms. rev-vdW-DF2 and optB88-vdW are close kin, so their agreement shows little. Gases are ideal, with their translation, rigid rotation, symmetry number and spin. Calculated vibrations are r²SCAN+rVV10's harmonic ones, of the whole molecule and of the surface's light atoms that it engages. A small imaginary one counts as real, and any under 50 cm⁻¹ is raised to that. Every site is taken to cover 0.2 nm², to match the calculated one, to ignore its neighbours and to trap each molecule that strikes it while it's empty. Desorption follows from that by detailed balance. “At once” marks a constant over kT/h, about 10¹³ s⁻¹, where this theory fails and no spread is given. A reaction's rate is how fast an unreacted site is converted for good, if that were its only reaction. A product can fall back until its by-product leaves, or until a further step uses it up, which is assumed to take a second. Only the time that a site spends unreacted is counted, so a rate can exceed that step's. The rate includes the wait for a molecule, so it can't exceed the collisions, and methods that all reach that limit may still differ on the barrier. Tunnelling, other conformers and a weakly bound molecule's free gliding are left out, so the spread isn't the whole error. These are single steps on an ideal face, and not rates of growth.", "celsius": [150, 250, 350, 450], "gas_pressure_Pa": 10, "log10_collisions_with_a_site_per_second": [4.1, 4.0, 4.0, 3.9], "the_whole_molecule": {"vibrations": "calculated", "entropy_of_adsorption_J_per_mol_K_at_250_C_and_1_bar": -219, "desorption": {"log10_prefactor_per_second_at_250_C": 19.2, "arrhenius_activation_energy_eV_at_250_C": {"r²SCAN+rVV10": 0.96, "rev-vdW-DF2": 0.78, "optB88-vdW": 1.11, "HSE06-D3(BJ)": 1.13, "ωB97M-V": 1.07}, "log10_rate_constant_per_second": {"r²SCAN+rVV10": [7.7, 10.0, 11.4, 12.5], "rev-vdW-DF2": [9.9, 11.7, 12.9, "at once"], "optB88-vdW": [5.9, 8.5, 10.2, 11.4], "HSE06-D3(BJ)": [5.8, 8.4, 10.1, 11.3], "ωB97M-V": [6.4, 8.9, 10.5, 11.7], "spread": [4.1, 3.3, 2.8, null]}}, "log10_share_of_sites_taken_if_it_did_not_react": {"r²SCAN+rVV10": [-3.7, -5.9, -7.5, -8.5], "rev-vdW-DF2": [-5.8, -7.7, -8.9, -9.8], "optB88-vdW": [-1.9, -4.5, -6.2, -7.5], "HSE06-D3(BJ)": [-1.8, -4.4, -6.1, -7.4], "ωB97M-V": [-2.4, -4.9, -6.6, -7.8], "spread": [4.0, 3.3, 2.8, 2.4]}}, "reactions": [{"equation": "N–H* + Ir(acac)₃ → N–Ir(acac)₂* + Hacac", "vibrations": "calculated", "over_its_transition_state_from_the_bound_molecule": {"log10_prefactor_per_second_at_250_C": 12.1, "arrhenius_activation_energy_eV_at_250_C": {"r²SCAN+rVV10": 1.75, "rev-vdW-DF2": 1.69, "optB88-vdW": 1.67, "HSE06-D3(BJ)": 1.82, "ωB97M-V": 1.73}, "log10_rate_constant_per_second": {"r²SCAN+rVV10": [-8.7, -4.7, -2.0, -0.1], "rev-vdW-DF2": [-8.1, -4.2, -1.6, 0.3], "optB88-vdW": [-7.8, -4.0, -1.4, 0.5], "HSE06-D3(BJ)": [-9.6, -5.4, -2.6, -0.6], "ωB97M-V": [-8.5, -4.6, -1.9, 0.0], "spread": [1.8, 1.4, 1.2, 1.1]}}, "log10_reverse_rate_constant_per_second": {"r²SCAN+rVV10": [2.6, 4.7, 6.2, 7.2], "rev-vdW-DF2": [2.7, 4.8, 6.2, 7.2], "optB88-vdW": [2.7, 4.8, 6.2, 7.3], "HSE06-D3(BJ)": [2.0, 4.2, 5.7, 6.8], "ωB97M-V": [2.7, 4.8, 6.2, 7.3], "spread": [0.7, 0.6, 0.5, 0.5]}, "desorption_of_its_by_product": {"log10_prefactor_per_second_at_250_C": 20.0, "arrhenius_activation_energy_eV_at_250_C": {"r²SCAN+rVV10": 1.27, "rev-vdW-DF2": 1.05, "optB88-vdW": 1.22, "HSE06-D3(BJ)": 1.2, "ωB97M-V": 1.36}, "log10_rate_constant_per_second": {"r²SCAN+rVV10": [4.9, 7.8, 9.7, 11.1], "rev-vdW-DF2": [7.5, 9.9, 11.5, 12.7], "optB88-vdW": [5.4, 8.2, 10.1, 11.4], "HSE06-D3(BJ)": [5.7, 8.5, 10.3, 11.6], "ωB97M-V": [3.8, 6.9, 9.0, 10.5], "spread": [3.7, 3.0, 2.5, 2.2]}}, "log10_chance_that_a_colliding_molecule_reacts_before_it_leaves": {"r²SCAN+rVV10": [-16.5, -14.7, -13.5, -12.6], "rev-vdW-DF2": [-18.0, -15.9, -14.5, -13.5], "optB88-vdW": [-13.7, -12.5, -11.6, -11.0], "HSE06-D3(BJ)": [-15.4, -13.8, -12.7, -11.9], "ωB97M-V": [-15.0, -13.5, -12.4, -11.7], "spread": [4.3, 3.4, 2.9, 2.5]}, "log10_rate_per_site_per_second": {"r²SCAN+rVV10": [-12.4, -10.7, -9.5, -8.6], "rev-vdW-DF2": [-13.9, -11.9, -10.5, -9.5], "optB88-vdW": [-9.7, -8.5, -7.6, -7.0], "HSE06-D3(BJ)": [-11.3, -9.8, -8.8, -8.0], "ωB97M-V": [-10.9, -9.5, -8.5, -7.7], "spread": [4.2, 3.4, 2.9, 2.5]}}]}, "run_times": ["placing of the adsorbate's starts, by geometry alone: 19 s on 4 vCPUs (Intel Xeon).", "relaxations with a learned potential, and not DFT, 2 runs (253 atoms): 3 to 98 s each on one shared H100.", "anneals by molecular dynamics, and relaxations with a learned potential, and not DFT, 2 runs (238 to 253 atoms): 45 to 80 s each on one shared H100.", "search for poses with the learned potential PET-MAD-S 1.6.0 and D3 (253 atoms): 4,561 s on 16 vCPUs (Intel Xeon).", "r²SCAN+rVV10 relaxation, with the learned potential PET-MAD choosing the steps, 13 runs (210 to 253 atoms): 124 to 1,196 s each on 16 vCPUs (AMD EPYC, Intel Xeon).", "r²SCAN+rVV10 single point, with a search for lower electronic states, 12 runs (210 to 253 atoms): 148 to 1,113 s each on 16 vCPUs (AMD EPYC, Intel Xeon).", "r²SCAN+rVV10 relaxation of a molecule in the DFT code, with the learned potential PET-MAD choosing the steps, 2 runs (43 atoms): 543 to 590 s each on 16 vCPUs (AMD EPYC).", "r²SCAN+rVV10 single point of a molecule in the DFT code, with a search for lower electronic states (43 atoms): 68 s on 16 vCPUs (AMD EPYC).", "search for the step's paths with the learned potential PET-MAD and D3(BJ) (253 atoms): 19,361 s on 16 vCPUs (Intel Xeon).", "first guesses at the step's saddles with the learned potential PET-MAD and D3(BJ) (253 atoms): 1,331 s on 16 vCPUs (AMD EPYC).", "searches for saddles and their ends with a learned potential, and not DFT, 3 runs (253 atoms): 84 to 852 s each on one shared H100.", "turning groups about their bonds, with no energies: 6 s on 4 vCPUs (Intel Xeon).", "checks of the proposed structures with the learned potential PET-MAD and D3(BJ) (253 atoms): 1,691 s on 8 vCPUs (AMD EPYC).", "r²SCAN+rVV10 search for saddles and their ends in the DFT code, with the learned potential PET-MAD choosing the steps (253 atoms): 2,510 s on 32 vCPUs (AMD EPYC).", "r²SCAN+rVV10 search for saddles and their ends in the DFT code, with the learned potential PET-MAD choosing the steps, 2 runs (253 atoms): 4,510 to 4,704 s each on 16 vCPUs (AMD EPYC).", "r²SCAN+rVV10 relaxation of a molecule in the DFT code, with the learned potential PET-MAD choosing the steps (15 atoms): 36 s on 8 vCPUs (AMD EPYC).", "r²SCAN+rVV10 single point of a molecule in the DFT code, with a search for lower electronic states (15 atoms): 38 s on 8 vCPUs (AMD EPYC).", "rev-vdW-DF2 single point of a molecule in the DFT code, with a search for lower electronic states (43 atoms): 37 s on 16 vCPUs (AMD EPYC).", "optB88-vdW single point of a molecule in the DFT code, with a search for lower electronic states (43 atoms): 90 s on 16 vCPUs (Intel Xeon).", "HSE06-D3(BJ) single point of a molecule in the DFT code, with a search for lower electronic states (43 atoms): 12 s on one H200.", "ωB97M-V single point of a molecule in the DFT code, with a search for lower electronic states (43 atoms): 37 s on one H200.", "rev-vdW-DF2 single point of a molecule in the DFT code, with a search for lower electronic states (15 atoms): 51 s on 8 vCPUs (Intel Xeon).", "optB88-vdW single point of a molecule in the DFT code, with a search for lower electronic states (15 atoms): 50 s on 8 vCPUs (Intel Xeon).", "HSE06-D3(BJ) single point of a molecule in the DFT code, with a search for lower electronic states (15 atoms): 37 s on 8 vCPUs (Intel Xeon).", "ωB97M-V single point of a molecule in the DFT code, with a search for lower electronic states (15 atoms): 185 s on 8 vCPUs (Intel Xeon).", "rev-vdW-DF2 single point, with a search for lower electronic states, 2 runs (210 to 253 atoms): 81 to 316 s each on 16 vCPUs (AMD EPYC, Intel Xeon).", "optB88-vdW single point, with a search for lower electronic states, 2 runs (210 to 253 atoms): 174 to 223 s each on 16 vCPUs (AMD EPYC, Intel Xeon).", "HSE06-D3(BJ) single point, with a search for lower electronic states, 2 runs (210 to 253 atoms): 531 to 677 s each on 16 vCPUs (AMD EPYC, Intel Xeon).", "a run of the DFT code that needed more memory, 3 runs (210 to 253 atoms): 413 to 669 s each on 16 vCPUs (AMD EPYC, Intel Xeon).", "ωB97M-V single point, with a search for lower electronic states, 2 runs (210 to 253 atoms): 2,415 to 5,334 s each on 32 vCPUs (Intel Xeon).", "rev-vdW-DF2 single points on 6 structures in the DFT code, with a search for lower electronic states (253 atoms): 625 s on 16 vCPUs (AMD EPYC).", "optB88-vdW single points on 6 structures in the DFT code, with a search for lower electronic states (253 atoms): 783 s on 16 vCPUs (AMD EPYC).", "HSE06-D3(BJ) single points on 6 structures in the DFT code, with a search for lower electronic states (253 atoms): 3,227 s on 16 vCPUs (AMD EPYC).", "a run of the DFT code that needed more memory (238 atoms): 3,122 s on 32 vCPUs (AMD EPYC).", "ωB97M-V single points on 6 structures in the DFT code, with a search for lower electronic states (253 atoms): 10,033 s on 60 vCPUs (AMD EPYC).", "r²SCAN+rVV10 force constants by finite differences in the DFT code, 19 runs (43 to 253 atoms): 398 to 4,889 s each on 16 vCPUs (AMD EPYC, Intel Xeon).", "r²SCAN+rVV10 force constants by finite differences in the DFT code (15 atoms): 1,081 s on 8 vCPUs (Intel Xeon)."]}